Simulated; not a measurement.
{"formula": "Ba5PtAs2O", "space_group": "Cmc2_1", "property": "relaxed structure and formation energy", "method": {"name": "r²SCAN+rVV10", "program": "our DFT code"}, "notes": ["A learned potential took the relaxation's first steps, and DFT finished it. No distortion of lower symmetry was looked for, except any that an order of spins or orbitals brings, so the crystal may be unstable against one.", "The values with spin–orbit coupling rest on a further run, with no atom moved. All the others leave it out. In our tests on six compounds, our DFT code and VASP differed by 0.01 eV per atom on average in the coupling's effect on the formation energy.", "The hull is built from a list of measured and predicted phases of these elements, in the same method. Most of those were relaxed by a learned potential and then loosely by DFT, which in a few left the potential's cell as it was.", "In our tests the cohesive energies of 22 transition metals missed by 0.4 eV per atom on average, and a compound carries its elements' errors in proportion.", "A label such as Ba1 counts that element's sites, in the structure's order.", "The formation energy is relative to bcc Ba, fcc Pt, grey As and O₂ molecules.", "Our list of phases has no other structure of this formula, so none was compared."], "caution": "Some of these results are doubtful; see the notes after them.", "values": {"formation_energy_eV_per_atom": -1.543, "energy_above_hull_meV_per_atom": 52, "cohesive_energy_eV_per_atom": 4.46, "band_gap_eV": 1.0, "gap_is_direct": false, "least_direct_gap_eV": 1.01, "density_g_per_cm3": 6.01, "volume_Å3_per_atom": 32.15, "magnetic_order": "none", "formation_energy_with_spin_orbit_eV_per_atom": -1.523, "band_gap_with_spin_orbit_eV": 0.91, "least_direct_gap_with_spin_orbit_eV": 0.94, "dimensions_of_bonding": 3, "is_polar": true, "nearest_neighbours_Å": {"Ba–O": 2.43, "Ba–Pt": 3.07, "Ba–As": 3.29}, "neighbours": {"Ba1": "1 O at 2.43 Å, 4 As (2 at 3.42 and 2 at 3.43 Å) and 2 Ba at 3.71 and 3.82 Å", "Ba2": "1 Pt at 3.07 Å, 4 As (2 at 3.35 and 2 at 3.48 Å) and 1 O at 3.44 Å", "Ba3": "1 O at 2.68 Å, 2 Pt at 3.20 Å, 3 As (2 at 3.50 and 1 at 3.67 Å) and 5 Ba (1 at 3.71, 2 at 3.98 and 2 at 4.07 Å)", "Ba4": "2 Pt at 3.15 Å, 3 As (1 at 3.29 and 2 at 3.33 Å) and 6 Ba at 3.82 to 4.22 Å", "Ba5": "2 O at 2.53 Å (139° apart), 1 Pt at 3.17 Å and 2 As at 3.47 and 3.72 Å [BaO₂As₂, all to one side, with angles of 81, 85, 107 and 139°; 1 more As at 4.33 Å]", "Pt": "6 Ba at 3.07 to 3.20 Å [octahedron, angles 77 to 105°]", "As1 and As2": "8 Ba at 3.29 to 3.72 Å", "O": "5 Ba (4 at 2.43 to 2.68 and 1 at 3.44 Å)"}, "lowest_mixture_of_other_formulas": [{"formula": "Ba4As2O", "space_group": "I4mm", "share_of_atoms": 0.778, "formation_energy_eV_per_atom": -1.807, "structure_is_by_analogy": true}, {"formula": "BaPt", "space_group": "P6_3/mmc", "share_of_atoms": 0.222, "formation_energy_eV_per_atom": -0.852, "structure_is_from": "the Materials Project"}], "energy_above_that_mixture_meV_per_atom": 52}, "structure": {"cell": {"a": 4.739, "b": 18.629, "c": 13.113}, "sites": [["Ba", "4a", 0, 0.0175, 0], ["Ba", "4a", 0, 0.1491, 0.2494], ["Ba", "4a", 0, 0.1649, 0.613], ["Ba", "4a", 0, 0.2158, 0.9266], ["Ba", "4a", 0, 0.4814, 0.2399], ["Pt", "4a", 0, 0.3128, 0.2735], ["As", "4a", 0, 0.3596, 0.569], ["As", "4a", 0, 0.3926, 0.9347], ["O", "4a", 0, 0.0278, 0.6741]], "relaxed_in": "r²SCAN+rVV10", "before_relaxation": {"source": "a calculated one from the Alexandria database", "space_group": "Cmc2_1", "cell": {"a": 4.748, "b": 19.19, "c": 13.515}, "sites": [["Ba", "4a", 0, 0.0147, 0], ["Ba", "4a", 0, 0.1519, 0.2435], ["Ba", "4a", 0, 0.1654, 0.6065], ["Ba", "4a", 0, 0.2137, 0.9222], ["Ba", "4a", 0, 0.4801, 0.2398], ["Pt", "4a", 0, 0.3125, 0.2671], ["As", "4a", 0, 0.3628, 0.5628], ["As", "4a", 0, 0.3901, 0.9251], ["O", "4a", 0, 0.0337, 0.6689]]}}, "notes_on_the_results": {"notes": ["Through its 2 to 4 As and 0 to 2 O, each Ba shares faces with 0 to 3 Ba, edges with 2 to 6 Ba, and corners with 12 to 16 Ba (Ba–As/O–Ba 74 to 179°). That count leaves out Pt.", "No moments survive from a start with parallel spins.", "The band gap is indirect, from a point near k = (0, 1, 0.3) to a point near k = (0, 0.67, 0.33). At their nearest, the two edges' k-points lie 0.11 Å⁻¹ apart. The least direct gap lies at a point near k = (0, 1, 0.3). Here k is in the reciprocal axes of the conventional cell.", "In our tests on compounds of Rh, Ir, Pd, Pt or Au with oxygen or a halogen, so narrow a gap in r²SCAN+rVV10 was typically 45 to 65% narrower than HSE06's, which may itself be too wide."], "on_the_method": {"known_error": "On compounds with a large volume per atom in our tests, it missed measured formation enthalpies by 0.06 eV per atom and volumes by 1.7% on average. Its competing phases and elements may have used any of our builds. Put on one zero, their energies agreed within 0.13 meV per atom in nine of ten, but about one magnetic run in fifty ended in another state."}}, "run_times": {"relaxation_and_ground_state": ["The learned potential PET-MAD, first guess at the structure, which DFT may not use (18 atoms): 18 s on 4 vCPUs (AMD EPYC).", "Our DFT code, r²SCAN+rVV10 single point, 2 runs (18 atoms): 14 s (12 k-points) and 49 s (20 k-points, spin-polarised) on 4 vCPUs (AMD EPYC).", "Our DFT code, r²SCAN+rVV10 single point (18 atoms, 80 k-points): 18 s on 16 vCPUs (AMD EPYC).", "Our DFT code, r²SCAN+rVV10 relaxation (18 atoms, 20 k-points, 6 steps): 22 s on 16 vCPUs (AMD EPYC).", "Our DFT code, r²SCAN+rVV10 single point with band energies, 3 runs (18 atoms, 20 k-points): from 19 s (bands at 25 k-points) to 24 s (bands at 39 k-points) on 16 vCPUs (AMD EPYC), summing to 64 s.", "Our DFT code, r²SCAN+rVV10+SOC single point with band energies (18 atoms, 12 k-points, bands at 11 k-points): 24 s on 16 vCPUs (AMD EPYC).", "Together these used 40 vCPU-minutes."]}}